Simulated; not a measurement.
{"formula": "Rb2SeS2", "space_group": "Cmc2_1", "property": "band gap", "method": {"name": "HSE06, without phonons or spin–orbit coupling, but for the values that name the coupling", "program": "dft", "known_error": "In our tests on 150 semiconductors to which it gave 1 to 4 eV, HSE06 missed the measured gap by 0.3 eV on average, and was up to about 1 eV too narrow in ionic ones."}, "notes": ["HSE06's band edges were sought on its k-mesh, at points where the ground state's bands lie at or near their edges, and where its own levels pointed to a narrower gap. So a place that symmetry doesn't fix is usually taken from those bands, and is only rough.", "Coordinates of k are in the reciprocal axes of the conventional cell."], "structure": {"cell": {"a": 7.51, "b": 10.455, "c": 7.681}, "sites": [["Rb", "4a", 0, 0.072, 0], ["Rb", "4a", 0, 0.3967, 0.2108], ["Se", "4a", 0, 0.287, 0.6679], ["S", "8b", 0.2331, 0.3381, 0.8359]], "relaxed_in": "r²SCAN+rVV10", "starting_structure": "a calculated one, made by putting other elements into a structure from the Materials Project or the Crystallography Open Database and relaxing it with the learned potential PET-OMat"}, "values": {"band_gap_eV": 2.06, "gap_type": "indirect, but nearly direct", "valence_top_at": "near k = (0.75, 0, 0)", "conduction_bottom_at": "zone-boundary point k = (0, 1, 0)", "least_direct_gap_eV": 2.08, "least_direct_gap_at": "zone-boundary point k = (0, 1, 0)", "band_gap_with_spin_orbit_eV": 2.06}, "ground_state": {"method": "r²SCAN+rVV10", "program": "dft", "energy_above_hull_meV_per_atom": 0, "band_gap_eV": 1.35, "magnetic_order": "none"}, "notes_on_the_results": {"notes": ["At their nearest, the two edges' k-points lie 0.21 Å⁻¹ apart.", "Spin–orbit coupling doesn't change the gap in r²SCAN on this structure, and so is taken not to change HSE06's."]}, "run_times": {"this_property": ["HSE06 single point with band energies (10 atoms, 64 k-points, bands at 1 k-point): 39 s on 16 vCPUs (AMD EPYC).", "r²SCAN single point, 2 runs (10 atoms): 17 s (36 k-points) and 25 s (128 k-points) on 4 vCPUs (Intel Xeon Platinum 8259CL).", "r²SCAN single point with band energies, 2 runs (10 atoms, 36 k-points): 6 s (bands at 11 k-points) and 18 s (bands at 53 k-points) on 4 vCPUs (AMD EPYC 9R45).", "r²SCAN+SOC single point with band energies (10 atoms, 36 k-points, with a search for the band edges over many further k-points): 23 s on 16 vCPUs (AMD EPYC).", "Together these used 21 vCPU-minutes.", "Of these, the runs added for a study of the band edges with spin–orbit coupling (methods run: r²SCAN, r²SCAN+SOC) used 11 vCPU-minutes.", "A calculation may also rest on runs that weren't added for it."]}}